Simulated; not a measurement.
{"formula": "Sr3SnN", "space_group": "P6_3/mmc", "property": "relaxed structure and formation energy", "method": {"name": "r²SCAN+rVV10", "program": "dft"}, "notes": ["A learned potential took the relaxation's first steps, and DFT finished it. No distortion of lower symmetry was looked for, except any that an order of spins or orbitals brings, so the crystal may be unstable against one.", "The values with spin–orbit coupling rest on a further run, with no atom moved and the spins started along c. All the others leave it out.", "The hull is built from a list of measured and predicted phases of these elements, in the same method. Most of those were relaxed by a learned potential and then loosely by DFT, which in a few left the potential's cell as it was.", "The states at the Fermi level are averaged over about 0.1 eV.", "The formation energy is relative to fcc Sr (ferromagnetic in r²SCAN+rVV10, unlike the real metal; the moments lower that metal by about 8 meV per Sr atom), grey Sn and N₂ molecules."], "caution": "Some of these results are doubtful; see the notes after them.", "structure": {"cell": {"a": 7.315, "c": 6.303}, "sites": [["Sr", "6h", 0.8446, 0.6892, 0.25], ["Sn", "2c", "1/3", "2/3", 0.25], ["N", "2a", 0, 0, 0]], "relaxed_in": "r²SCAN+rVV10", "before_relaxation": {"source": "a calculated one from the Alexandria database", "space_group": "C2/c", "cell": {"a": 7.4, "b": 12.82, "c": 6.379, "beta": 90.46}, "sites": [["Sr", "4e", 0, 0.1547, 0.25], ["Sr", "8f", 0.2321, 0.0773, 0.7525], ["Sn", "4e", 0, 0.6668, 0.25], ["N", "4a", 0, 0, 0]]}}, "values": {"formation_energy_eV_per_atom": -0.802, "energy_above_hull_meV_per_atom": 25, "cohesive_energy_eV_per_atom": 3.62, "band_gap_eV": 0.0, "states_at_fermi_level_per_eV_per_atom": 0.59, "unenhanced_sommerfeld_coefficient_mJ_per_K2_per_mol_of_atoms": 1.39, "density_g_per_cm3": 4.5, "volume_Å3_per_atom": 29.21, "magnetic_order": "ferromagnetic", "kind_of_order_is_decided_in_this_method": true, "net_moment_μB_per_formula_unit": 0.61, "formation_energy_with_spin_orbit_eV_per_atom": -0.806, "band_gap_with_spin_orbit_eV": 0.0, "dimensions_of_bonding": 3, "is_polar": false, "nearest_neighbours_Å": {"Sr–N": 2.52, "Sr–Sn": 3.66}, "neighbours": {"Sr": "2 N at 2.52 Å (77° apart), 6 Sr (2 at 3.41 and 4 at 3.72 Å) and 4 Sn (2 at 3.66 and 2 at 3.88 Å)", "Sn": "12 Sr (6 at 3.66 and 6 at 3.88 Å) [anticuboctahedron]", "N": "6 Sr at 2.52 Å [NSr₆ octahedron, angles 85 to 95°]"}, "lowest_mixture_of_other_formulas": [{"formula": "Sr7Sn3N2", "space_group": "Pmna", "share_of_atoms": 0.8, "formation_energy_eV_per_atom": -0.853, "structure_is_from": "OQMD"}, {"formula": "Sr2N", "space_group": "R-3m", "share_of_atoms": 0.2, "formation_energy_eV_per_atom": -0.724, "structure_is_from": "the Materials Project"}], "energy_above_that_mixture_meV_per_atom": 25}, "notes_on_the_results": {"notes": ["The crystal's relaxation began in space group C2/c with 10 atoms in the primitive cell, and ended within 0.03 Å of the higher symmetry of space group P6_3/mmc.", "Another structure of this formula, one from OQMD in space group Pm-3m, lies 14 meV per atom below the crystal. That structure has a formation energy of −0.816 eV per atom and 28.5 Å³ per atom, and is listed with 5 atoms in its primitive cell. On its own mesh of k-points, that structure's gap is zero in r²SCAN+rVV10.", "DFT often gives a metal weak moments that the real one lacks, so this one's may not be real.", "Its states at the Fermi level have no value with spin–orbit coupling, since the ground state and the further runs with it and without it don't all have the same net moment, which may or may not be the coupling's doing.", "The moments vanish in a run with spin–orbit coupling, so the magnetic order that is given may exist only without it."], "on_the_method": {"known_error": "On compounds with a large volume per atom in our tests, it missed measured formation enthalpies by 0.06 eV per atom and volumes by 1.7% on average. Its competing phases and elements may have used any of our builds. Put on one zero, their energies agreed within 0.13 meV per atom in nine of ten, but about one magnetic run in fifty ended in another state."}}, "run_times": {"relaxation_and_ground_state": ["The learned potential PET-MAD, first guess at the structure, which DFT may not use (10 atoms): 10 s on 4 vCPUs (AMD EPYC).", "r²SCAN+rVV10 single point, 2 runs (10 atoms): 25 s (36 k-points, spin-polarised) and 26 s (120 k-points, light settings) on 4 vCPUs (Intel Xeon).", "r²SCAN+rVV10 single point, 8 runs (spin-polarised, light settings): from 11 s (10 atoms, 120 k-points) to 43 s (20 atoms, 64 k-points) on 16 vCPUs (Intel Xeon), summing to 3.5 min.", "r²SCAN+rVV10 relaxation, 7 runs: from 21 s (10 atoms, 120 k-points, 6 steps) to 3.3 min (20 atoms, 72 k-points, spin-polarised, 6 steps) on 16 vCPUs (Intel Xeon), summing to 8.9 min.", "r²SCAN+rVV10 single point (10 atoms, 120 k-points, spin-polarised, light settings): 2.3 min on 16 vCPUs (Intel Xeon).", "r²SCAN+rVV10 single point with band energies (10 atoms, 336 k-points, bands at 215 k-points, spin-polarised): 91 s on 16 vCPUs (Intel Xeon).", "r²SCAN+rVV10 single point with density of states (10 atoms, 64 k-points, 512-point k-mesh for the density of states, spin-polarised): 20 s on 16 vCPUs (Intel Xeon).", "r²SCAN+rVV10+SOC single point with density of states, 2 runs (10 atoms, 64 k-points, 512-point k-mesh for the density of states): 88 s to 1.7 min each on 16 vCPUs (Intel Xeon).", "r²SCAN+rVV10+SOC single point with density of states (10 atoms, 64 k-points, 512-point k-mesh for the density of states): 3.0 min on 32 vCPUs (Intel Xeon).", "Together these used 6.9 vCPU-hours."]}}